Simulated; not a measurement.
{"formula": "Zr2TiPd4As4", "space_group": "Pm", "property": "Seebeck coefficient against doping and temperature", "of": {"carriers": "electrons"}, "method": {"name": "Boltzmann equation at a constant relaxation time, on r²SCAN's bands with spin–orbit coupling", "program": "The DFT code and BoltzTraP2 26.3.1", "known_error": "In our tests on six undoped semimetals at 300 K, it had the wrong sign in four, and missed the measured coefficients by 9 to 177 μV/K. In later tests with the DFT code on ScAs and WSi₂, whose bands overlap by over 1 eV, it had the right signs, and missed their small coefficients by up to 7 μV/K. Our only test on a doped crystal whose bands overlap by over 0.1 eV in r²SCAN was Cu₃SbSe₄, which is really a semiconductor, and there it missed measured coefficients by up to 340 μV/K."}, "notes": ["BoltzTraP2 interpolated the bands from 716 k-points that symmetry leaves distinct, and misses further points near the edges by about 2 meV.", "Each mass is that of one parabolic band with as many electrons and the same conductivity or Seebeck coefficient. Those are of the electrons alone, and count the undoped crystal's own among them.", "The values without an axis are for grains of all orientations side by side. In so low a symmetry the axes are the conductivity's principal ones, which are found anew at each doping and temperature.", "While one sign of carrier conducts, the coefficient depends on how the relaxation time changes with energy, and not on its length. The second set of values has scattering in proportion to the density of states, which in doped crystals missed measurements by more, nearly always falling short, and sometimes had the wrong sign. Among undoped semimetals it had the measured sign in CoSi, NbP, NbAs, TaAs and ScAs, but on r²SCAN's bands not in Fe₂VAl.", "Doping only moves the Fermi level in the static crystal's bands, which is crude at 10²¹ per cm³. Phonon drag and polarons are left out, and whether the crystal can be so doped or so heated isn't calculated."], "caution": "Some of these results are doubtful; see the notes after them.", "values": {"net_doping_per_cm3": [1e+18, 1e+19, 1e+20, 1e+21], "seebeck_coefficient_microvolt_per_K": {"300 K": [-3, -3, -6, -18], "600 K": [1, 1, -3, -26], "900 K": [6, 6, 3, -20]}, "seebeck_coefficient_with_scattering_by_density_of_states_microvolt_per_K": {"300 K": [16, 16, 15, 12], "600 K": [27, 27, 27, 29], "900 K": [35, 35, 35, 40]}, "seebeck_coefficient_by_axis_microvolt_per_K": {"best conducting": {"300 K": [-11, -12, -16, -20], "600 K": [-10, -11, -15, -31], "900 K": [-7, -7, -10, -28]}, "second": {"300 K": [17, 17, 14, -15], "600 K": [34, 33, 29, -15], "900 K": [46, 46, 43, 5]}, "third": {"300 K": [-12, -12, -11, -18], "600 K": [-23, -23, -23, -31], "900 K": [-36, -36, -36, -37]}}, "conductivity_over_relaxation_time_1e18_per_ohm_m_s": {"300 K": [23, 23, 24, 28], "600 K": [26, 26, 26, 28], "900 K": [29, 29, 29, 30]}, "conductivity_over_relaxation_time_by_axis_1e18_per_ohm_m_s": {"best conducting": {"300 K": [33, 33, 34, 44], "600 K": [35, 35, 36, 42], "900 K": [37, 37, 37, 41]}, "second": {"300 K": [22, 22, 21, 21], "600 K": [25, 25, 25, 24], "900 K": [30, 30, 30, 27]}, "third": {"300 K": [15, 15, 16, 19], "600 K": [17, 17, 17, 20], "900 K": [18, 18, 18, 21]}}, "undoped_seebeck_coefficient_microvolt_per_K": {"300 K": -3, "600 K": 1, "900 K": 6}, "undoped_seebeck_coefficient_with_scattering_by_density_of_states_microvolt_per_K": {"300 K": 16, "600 K": 27, "900 K": 35}, "undoped_seebeck_coefficient_by_axis_microvolt_per_K": {"best conducting": {"300 K": -11, "600 K": -10, "900 K": -7}, "second": {"300 K": 17, "600 K": 34, "900 K": 46}, "third": {"300 K": -12, "600 K": -23, "900 K": -36}}, "undoped_conductivity_over_relaxation_time_1e18_per_ohm_m_s": {"300 K": 23, "600 K": 26, "900 K": 29}, "undoped_conductivity_over_relaxation_time_by_axis_1e18_per_ohm_m_s": {"best conducting": {"300 K": 33, "600 K": 35, "900 K": 37}, "second": {"300 K": 22, "600 K": 25, "900 K": 30}, "third": {"300 K": 15, "600 K": 17, "900 K": 18}}, "undoped_carriers_of_each_sign_per_cm3": {"300 K": 3.8e+20, "600 K": 4.8e+20, "900 K": 6.4e+20}, "fermi_level_above_the_conduction_band_bottom_eV": {"300 K": [0.14, 0.14, 0.15, 0.24], "600 K": [0.13, 0.13, 0.14, 0.23], "900 K": [0.12, 0.12, 0.13, 0.2]}, "conductivity_mass_in_electron_masses": {"300 K": [1.1, 1.1, 1.2, 1.5], "600 K": [1.3, 1.3, 1.4, 1.7], "900 K": [1.7, 1.7, 1.7, 2.0]}, "seebeck_mass_in_electron_masses": {"300 K": [1.4, 1.4, 1.4, 1.7], "600 K": [1.5, 1.5, 1.5, 1.7], "900 K": [1.6, 1.6, 1.6, 1.7]}, "highest_power_factor_over_relaxation_time_1e10_W_per_m_K2_s": {"300 K": 0.93, "600 K": 2.0, "900 K": 1.2}, "doping_at_that_power_factor_per_cm3": {"300 K": 1e+21, "600 K": 1e+21, "900 K": 1e+21}, "seebeck_coefficient_at_that_power_factor_microvolt_per_K": {"300 K": -18, "600 K": -26, "900 K": -20}, "overlap_of_these_bands_eV": 0.36}, "structure": {"cell": {"a": 6.546, "b": 3.901, "c": 7.653, "beta": 90.15}, "sites": [["Zr", "1a", 0, 0, 0], ["Zr", "1b", 0.4309, 0.5, 0.4933], ["Ti", "1a", 0.509, 0, 0.868], ["Pd", "1a", 0.112, 0, 0.6219], ["Pd", "1a", 0.5986, 0, 0.2419], ["Pd", "1b", 0.3259, 0.5, 0.1221], ["Pd", "1b", 0.8171, 0.5, 0.7398], ["As", "1a", 0.1891, 0, 0.3062], ["As", "1a", 0.7114, 0, 0.5607], ["As", "1b", 0.23, 0.5, 0.8089], ["As", "1b", 0.7189, 0.5, 0.057]], "relaxed_in": "r²SCAN", "starting_structure": "a calculated one from the Open Quantum Materials Database"}, "ground_state": {"method": "r²SCAN", "program": "dft", "energy_above_hull_meV_per_atom": 6, "magnetic_order": "none"}, "notes_on_the_results": {"notes": ["The undoped crystal's own electrons and holes change the coefficient by 10 μV/K or more up to 10²¹ per cm³ at 300 K, up to 10²¹ at 600 K and up to 10²¹ at 900 K, and the second set's often at heavier doping and lower temperature too. Those values, of which some even have their sign reversed, hang on the overlap, and on giving electrons and holes the same relaxation time. r²SCAN can close a real gap. HSE06 gives these bands no gap.", "The bands have an overlap of 0.36 eV, against an overlap of 0.36 eV without spin–orbit coupling. A narrow gap or an overlap can change much with the method, and these results with it.", "Within 0.3 eV of their bottom, the conduction bands have minima at a point near k = (0.03, 0, −0.37) (2 valleys). Here k is in the reciprocal axes of the conventional cell. Valleys with a barrier of under 15 meV between them count as one.", "If the real crystal has a gap, even HSE06 may leave it too narrow or closed, since the structure was relaxed without one, which can move the bonds that set it.", "The undoped values hang on the overlap, and the coefficient above all on the assumption that electrons and holes have the same relaxation time. At 300 K the two sets disagree even in its sign, so the bands alone don't settle it.", "The highest power factor is sought among the dopings of 10¹⁷ to 10²¹ per cm³ that give the coefficient the carriers' own sign, and leave the Fermi level within 0.5 eV of the overlap. At 300, 600 and 900 K it is still rising at one of those limits. At 300, 600 and 900 K its coefficient is under 100 μV/K in size, so the carriers' own conduction of heat would leave a poor thermoelectric."]}, "run_times": {"this_property": ["r²SCAN+SOC single point with band energies, 6 runs (11 atoms, 256 k-points): from 90 s (bands at 59 k-points) to 4.5 min (bands at 138 k-points) on 16 vCPUs (Intel Xeon), summing to 16 min.", "BoltzTraP2, band interpolation and Boltzmann transport (11 atoms, 24 bands, 716 irreducible k-points): 37 s on 4 vCPUs (AMD EPYC).", "BoltzTraP2, band interpolation and search for valleys (11 atoms, 24 bands, 716 irreducible k-points): 25 s on 4 vCPUs (AMD EPYC).", "Together these used 4.3 vCPU-hours."]}}